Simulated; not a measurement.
{"molecule": "Al(NCO)2", "what": "The cross section and rate for the ionisation of bis(isocyanato)aluminium by electrons, with its polarisability, in the gas", "formula": "C2AlN2O2", "ligands": {"NCO": "isocyanato"}, "about": "Each species is calculated as one molecule in vacuum, in its lowest form found. Molecules are chosen to fill series, and some have never been made.", "series": ["The ions of M(NCO)2, in the gas", "The ions of Al(NCO)X, in the gas", "The ions of AlX2, in the gas", "The ions of AlH₂₋ₙ(NCO)ₙ, in the gas", "The ions of AlMe₂₋ₙ(NCO)ₙ, in the gas", "The ions of AlCl₂₋ₙ(NCO)ₙ, in the gas", "The ions of Al(NCO)ₙ, in the gas"], "method": {"structure": "The lowest form found of the neutral, a doublet, from starts that the learned potential OrbMol-v2 proposed. It was relaxed in ωB97X-D3(BJ), in PySCF.", "cross_section": "The binary-encounter-Bethe (BEB) model of Kim and Rudd (Phys. Rev. A 50, 3954), a formula with no fitted constant, on the binding and kinetic energies of Hartree–Fock orbitals from PySCF 2.15.1. Those are in def2-TZVP. The level with the largest share (96%) of the orbital that ωB97X-D3(BJ)'s ion lacks is moved to ωB97M-V's vertical ionisation energy, as is any that lies above that, and the others keep Hartree–Fock's energies, which are often too deep. The rates depend strongly on those levels, so they're rougher than the peak. It's the total over all the ions that a collision gives, but leaves out excitation followed by autoionisation. Orbitals of like energies are listed together. Atoms beyond Ne have that basis uncontracted, and SBKJC core potentials, after Huo and Kim (Chem. Phys. Lett. 319, 576). Ionisation from those cores is left out.", "on_G₀W₀'s_levels": "The same sum, on ωB97X-D3(BJ)'s orbitals in that basis, with their binding energies from PySCF's G₀W₀ (density-fitted, by analytic continuation), and with no level moved. Each estimates a band of the photoelectron spectrum, without spin–orbit coupling, though beyond about 20 eV a real band often breaks up into satellites. Levels that DFT puts deeper than 40 eV only keep DFT's energies, and are marked so. A level's make-up is Löwdin's, in the free atoms' orbitals. Each spin has levels of its own, which only roughly stand for the ion's multiplets.", "dipole_and_polarisability": "ωB97M-V without its VV10 term, in PySCF, with all electrons in x2c-TZVPPall and diffuse functions. The polarisability is the electronic part alone, from the dipole in small static fields."}, "checks_against_measurements": ["On 13 measured peak cross sections of main-group molecules (etchants, CO2 and halides of Si, Ga, Ge and Sn), BEB on Hartree–Fock's levels is off by a mean of 1.54 Å² (20.6%), and it misses the limits that were set beforehand (20% in values, 50% in their differences, and 85% of those with the right sign). Its mean signed error is -9.8%, and its largest is 3.71 Å². Its differences between related molecules are 38% off, and 10 of the 11 that are clearly not zero have the right sign. On those 13, BEB on G₀W₀'s levels is off by 22.7%, and misses the limits too. On 7 more (alcohols, oxides of nitrogen and C2H2), which are too few to judge, the two are off by 12.5% and 20.6%, or 16.1% and 19.5% with a rough value for SiMe4.", "The rates, and the cross sections away from the peak, aren't checked.", "On 240 measured photoelectron bands up to 20 eV, of 50 small closed-shell molecules with no metal (matched in order), G₀W₀ is off by a mean of 0.24 eV (1.6%) and at most 1.0 eV, which passes the limit of 3% that was set beforehand. On 58 measured first bands of closed shells, many with heavy atoms, G₀W₀ is off by a mean of 0.15 eV (1.3%) and at most 0.5 eV, which passes the limit of 3% that was set beforehand. Radicals' aren't checked.", "On 16 measured polarisabilities (of hydrides, halides, three metallocenes and OsO4), ωB97M-V is off by a mean of 0.31 Å³ (3.6%), which passes the limit of 6% that was set beforehand, as do its trends. It had no case like this one, so this counts as unchecked."], "vertical_ionisation_energy_eV": {"ωB97M-V": 8.56, "PBE0-D3(BJ)": 8.75, "r²SCAN-D4": 8.7, "B2GP-PLYP-D3(BJ)": 8.65, "CCSD(T)": 8.66}, "Hartree–Fock_orbitals_[binding_eV,kinetic_eV,electrons]": [[9.5, 19.5, 1, "moved to the ionisation energy"], [12.3, 50.0, 4], [12.7, 47.5, 3], [13.1, 43.7, 1], [17.7, 46.6, 8], [18.9, 55.9, 2], [19.6, 65.0, 2], [20.5, 66.1, 2], [21.5, 48.9, 2], [33.9, 59.1, 4], [39.9, 75.1, 4], [310.3, 435.9, 4], [423.9, 601.8, 4], [560.9, 794.4, 4]], "BEB_cross_section_Å²": {"10 eV": 0.186, "12 eV": 0.434, "15 eV": 1.33, "20 eV": 3.04, "30 eV": 6.33, "50 eV": 9.37, "70 eV": 10.3, "100 eV": 10.4, "200 eV": 8.71, "500 eV": 5.34, "1000 eV": 3.3}, "its_peak": {"eV": 86, "Å²": 10.5}, "BEB_rate_coefficient_for_Maxwellian_electrons_m³_per_s": {"kT = 2 eV": {"value": 2.7e-16, "with_the_methods'_highest_and_lowest_ionisation_energies": [2.5e-16, 2.7e-16]}, "kT = 3 eV": {"value": 1.9e-15, "with_the_methods'_highest_and_lowest_ionisation_energies": [1.8e-15, 1.9e-15]}, "kT = 5 eV": {"value": 1.2e-14, "with_the_methods'_highest_and_lowest_ionisation_energies": [1.2e-14, 1.2e-14]}, "kT = 10 eV": {"value": 6.4e-14, "with_the_methods'_highest_and_lowest_ionisation_energies": [6.3e-14, 6.4e-14]}}, "on_G₀W₀'s_levels": {"G₀W₀_levels_[binding_eV,kinetic_eV,electrons,make-up]": [[9.1, 22.2, 1, "46% Al 3s, 28% Al 3p"], [11.5, 53.3, 4, "58% N 2p, 38% O 2p"], [11.9, 50.0, 3, "54% N 2p, 38% O 2p"], [12.2, 46.0, 1, "47% N 2p, 35% O 2p"], [16.1, 46.5, 8, "40% O 2p, 36% C 2p"], [16.9, 58.8, 2, "39% O 2p, 32% N 2p"], [17.4, 69.1, 2, "64% O 2p"], [18.0, 64.9, 1, "35% O 2p, 25% N 2p"], [18.1, 63.0, 1, "31% N 2p, 29% O 2p"], [19.1, 45.2, 2, "55% N 2p"], [28.9, 60.7, 4, "46% N 2s, 27% C 2p"], [34.1, 76.3, 4, "55% O 2s"], [283.5, 435.2, 4, "99% C 1s", "DFT's"], [392.6, 601.2, 4, "100% N 1s", "DFT's"], [524.3, 793.7, 4, "100% O 1s", "DFT's"]], "BEB_cross_section_Å²": {"10 eV": 0.0959, "12 eV": 0.385, "15 eV": 1.47, "20 eV": 3.71, "30 eV": 7.39, "50 eV": 10.8, "70 eV": 11.7, "100 eV": 11.8, "200 eV": 9.76, "500 eV": 5.94, "1000 eV": 3.66}, "its_peak": {"eV": 84, "Å²": 11.9}, "BEB_rate_coefficient_for_Maxwellian_electrons_m³_per_s": {"kT = 2 eV": 2.5e-16, "kT = 3 eV": 2.1e-15, "kT = 5 eV": 1.4e-14, "kT = 10 eV": 7.4e-14}, "agreement": "Its first level, at 9.07 eV, is 6% above ωB97M-V's vertical ionisation energy. Its peak is 13% above that on Hartree–Fock's levels, and its rate at kT = 3 eV is 7% above theirs."}, "in_ωB97M-V": {"dipole_moment_D": 2.03, "mean_polarisability_Å³": 11.4}, "atoms_in_ωB97X-D3(BJ)_Å": "Al 0.000 0.000 0.000; O 0.650 2.467 3.163; C 0.634 1.791 2.214; N 0.650 1.101 1.230; O 1.908 -1.644 -3.189; C 1.516 -1.091 -2.241; N 1.143 -0.508 -1.259", "run_times": ["ωB97X-D3(BJ) relaxations of a neutral species, with its vibrations, and its single points in four functionals and with spin–orbit coupling, and its ions at that structure, its Hartree–Fock orbitals and its dipole in small fields, in PySCF (7 atoms): 577 s on 4 vCPUs (Intel Xeon).", "ωB97X-D3(BJ) single points of a neutral and its cation, with the neutral's Hartree–Fock orbitals and G0W0 levels, in PySCF (7 atoms): 88 s on 4 vCPUs (Intel Xeon)."]}